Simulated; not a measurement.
{"formula": "Cr2UO6", "space_group": "P-31m", "property": "lattice thermal conductivity", "of": {"temperature_K": 600}, "method": {"name": "the phonons' Boltzmann equation with three-phonon, four-phonon and isotope scattering but none by spins, and wave-like tunnelling between branches, on forces from r²SCAN+U", "program": "The DFT code, phono3py 4.13 and FourPhonon 1.3, with our own scripts for the force constants", "known_error": "In our test of r²SCAN near 300 K on 44 crystals that are bonded in three dimensions, it lay typically 13% above single crystals' measured values and 50% above polycrystals', and one in ten was off by a factor of 2. None of those was a metal or a magnet, or held hydrogen."}, "notes": ["The conductivity is a mean over directions, for the perfect lattice as it is at 0 K, whether or not that survives to this temperature.", "The force constants were fitted to the forces in 52 randomly displaced supercells, with Born charges found by perturbation theory with PBEsol+U, on the crystal as relaxed in that, with a U of 2.8 eV on Cr.", "The forces are those of the antiferromagnetic state that was calculated, at 0 K. Heat that the spins carry is left out, and so is their scattering of phonons. That scattering would lower the lattice's part, above all where the spins are disordered. In our test at 300 K, MnF₂, MnO and MnTe, and NiO and Fe₂O₃ with a U, came out at 0.7 to 1.4 times their measured conductivities, but Cr₂O₃ at 3.4 times.", "The strongest bonds set the cubic forces' share, which says little of a loosely held atom.", "The carriers' medians are weighted by the heat that each mode carries, and that of the free path needn't be the product of the other two. These medians follow whichever modes still carry the heat, so more scattering can raise them.", "Branches are counted from the lowest at each wavevector.", "The phonons' mesh has 1,331 wavevectors, and a listed mode's share of the heat is that of all its equivalent wavevectors together. The modes nearest Γ also stand for the longer waves that the mesh misses, so their shares, and those of the lowest frequencies, depend on the mesh.", "Tunnelling between branches is in the conductivity, and is left out of the shares of the heat and of the medians.", "The crystal is taken as perfectly ordered, and any mixing of its elements on one kind of site, as in a solid solution, would usually lower the conductivity, and greatly if their masses differ widely.", "The heat capacity and the diffusivity too are the vibrations' alone.", "Wavevectors q are in the reciprocal axes of the conventional cell.", "The vibrations are calculated without spin–orbit coupling, which can shift them with such heavy atoms.", "The remaining notes are on the crystal's structure and ground state.", "The measured crystal that matches it was made under high pressure, and may be only metastable at normal pressure.", "In our tests on oxides, the gap in r²SCAN with a U missed measured ones by 0.5 eV on average, and was about as often too wide as too narrow.", "With spin–orbit coupling a gap in r²SCAN+U is usually too narrow, so it needn't be nearer the real one than the gap without.", "r²SCAN+U can choose the wrong magnetic order, or give one to a crystal that really has none."], "structure": {"cell": {"a": 4.991, "c": 4.651}, "sites": [["Cr", "2c", "1/3", "2/3", 0], ["U", "1b", 0, 0, 0.5], ["O", "6k", 0.3405, 0, 0.2343]], "relaxed_in": "r²SCAN+U (U = 1 eV on Cr and 1 eV on uranium)", "starting_structure": "a measured one from the Crystallography Open Database"}, "values": {"conductivity_W_per_m_K": 11, "conductivity_by_axis_W_per_m_K": {"a": 11, "b": 11, "c": 12}, "isotopically_pure_conductivity_W_per_m_K": 11, "conductivity_in_100_nm_grains_W_per_m_K": 7.5, "conductivity_by_axis_within_one_100_nm_grain_W_per_m_K": {"a": 7.4, "b": 7.4, "c": 7.7}, "frequency_below_which_heat_is_carried_in_100_nm_grains_cm-1": {"50%": 101, "90%": 308}, "percent_of_heat_by_the_lowest_three_branches_in_100_nm_grains": 70, "lattice_thermal_diffusivity_mm2_per_s": 3.2, "isochoric_heat_capacity_MJ_per_m3_K": 3.44, "heat_carriers": {"median_free_path_nm": 38, "median_speed_km_per_s": 3.3, "median_lifetime_ps": 9.3, "percent_of_heat_capacity_that_carries_half_the_heat": 1.2}, "frequency_below_which_heat_is_carried_cm-1": {"50%": 82, "90%": 253}, "percent_of_heat_by_frequency_cm-1": {"0 to 50": 26, "50 to 100": 38, "100 to 150": 16, "150 to 200": 5, "200 to 250": 5, "250 to 300": 3, "300 to 350": 2, "over 350": 5}, "percent_of_heat_by_branch": {"1": 30, "2": 27, "3": 22, "4": 3, "5": 2, "6": 3, "7 to 27": 12}, "modes_that_carry_the_most_heat": [{"branch": 3, "at": "q = (1/11, 0, 0)", "equivalent_wavevectors": 6, "frequency_cm-1": 47, "speed_km_per_s": 6.5, "lifetime_ps": 34, "percent_of_heat": 4.5}, {"branch": 1, "at": "q = (1/11, 0, 1/11)", "equivalent_wavevectors": 12, "frequency_cm-1": 29, "speed_km_per_s": 3.0, "lifetime_ps": 81, "percent_of_heat": 4.0}, {"branch": 3, "at": "q = (1/11, 0, 1/11)", "equivalent_wavevectors": 12, "frequency_cm-1": 66, "speed_km_per_s": 6.6, "lifetime_ps": 16, "percent_of_heat": 3.8}, {"branch": 2, "at": "q = (1/11, 0, 1/11)", "equivalent_wavevectors": 12, "frequency_cm-1": 35, "speed_km_per_s": 3.8, "lifetime_ps": 37, "percent_of_heat": 2.9}, {"branch": 1, "at": "q = (1/11, 0, 0)", "equivalent_wavevectors": 6, "frequency_cm-1": 23, "speed_km_per_s": 3.3, "lifetime_ps": 69, "percent_of_heat": 2.4}, {"branch": 2, "at": "q = (1/11, 0, 0)", "equivalent_wavevectors": 6, "frequency_cm-1": 28, "speed_km_per_s": 4.0, "lifetime_ps": 45, "percent_of_heat": 2.2}, {"branch": 3, "at": "q = (0, 0, 1/11)", "equivalent_wavevectors": 2, "frequency_cm-1": 41, "speed_km_per_s": 6.2, "lifetime_ps": 50, "percent_of_heat": 2.0}, {"branch": 1, "at": "q = (1/11, 0, 2/11)", "equivalent_wavevectors": 12, "frequency_cm-1": 48, "speed_km_per_s": 3.6, "lifetime_ps": 26, "percent_of_heat": 1.4}], "heat_capacity_weighted_anharmonic_linewidth_percent_of_frequency": 1.6, "cubic_forces_at_classical_thermal_displacements_percent_of_harmonic": 19, "four_phonon_percent_of_heat_carrying_phonons_scattering": 4, "tunnelling_percent_of_conductivity": 3}, "ground_state": {"method": "r²SCAN+U", "program": "dft", "energy_above_hull_meV_per_atom": 0, "magnetic_order": "antiferromagnetic"}, "notes_on_the_results": {"notes": ["The conductivity would be 4% higher without four-phonon scattering, and unchanged in the relaxation-time approximation.", "Our own correction for the longest sound waves, which phono3py's mesh samples poorly, gives 10% of the conductivity.", "The grains' walls are taken to scatter every phonon. The conductivity in grains includes 0.38 W/(m K) of tunnelling, which was calculated again with the walls' scattering added to the modes' widths. The values by axis within one grain include tunnelling.", "Tunnelling isn't calculated again for the mean values without four-phonon scattering and with one isotope of each element, but is held at 0.38 W/(m K).", "By the fitted force constants, the lowest optical mode at Γ is 201 cm⁻¹, with 61% of its kinetic energy on O and 30% on U; and the lowest mode of the waves that double the cell, at L, is 82 cm⁻¹, moving the atoms mostly perpendicular to c, with 74% of its kinetic energy on U, 15% on Cr and 11% on O. A mode can be low because its atoms are heavy, so these shares needn't show which atom is held most loosely.", "A separate calculation of its harmonic spectrum, by frozen waves, found no imaginary mode at its own wavevectors."]}, "run_times": {"this_property": ["Drawing of randomly displaced supercells: 2 s on 4 vCPUs (AMD EPYC).", "r²SCAN+U single point, 56 runs (spin-polarised): from 47 s (54 atoms, 2×2×2 k-mesh) to 6.0 min (90 atoms, 18 k-points) on 16 vCPUs (AMD EPYC), summing to 2.0 h.", "PBEsol+U single point, 2 runs (18 atoms, spin-polarised): 9 s (48 k-points) and 29 s (256 k-points) on 4 vCPUs (AMD EPYC).", "PBEsol+U relaxation (18 atoms, 48 k-points, spin-polarised, 6 steps): 26 s on 4 vCPUs (AMD EPYC).", "PBEsol+U single point with band energies, 2 runs (18 atoms, 256 k-points, spin-polarised): 10 s (bands at 28 k-points) and 14 s (bands at 56 k-points) on 16 vCPUs (AMD EPYC).", "PBEsol+U DFPT permittivity and Born charges with their ground state (18 atoms, 150 k-points, 600-point k-mesh for the field's response in a reduced basis, spin-polarised): 3.1 min on 16 vCPUs (AMD EPYC).", "phono3py and FourPhonon, phonon Boltzmann transport with three-phonon scattering and randomly sampled four-phonon processes, after a fit of force constants to given forces (9 atoms, 1,331 three-phonon q-points): 3.9 min on 16 vCPUs (AMD EPYC).", "Together these used 35 vCPU-hours."]}}